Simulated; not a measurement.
{"formula": "W2C", "space_group": "P-31m", "property": "surface energy and work function", "of": {"face": "(0 0 0 1)", "terminations": ["C, with 3 W at 1.17 Å beneath it as cut", "3 W, with 2 C at 1.20 Å beneath it as cut"]}, "method": {"name": "r²SCAN on a slab", "program": "dft", "known_error": "In our r²SCAN tests, work functions were 0.2 eV too low on average and up to 0.7 (37 faces of 16 crystals), and five elements' mean surface energies within 21% of measurement; compounds' are untested."}, "notes": ["The surface stress is rough: in our test on one face of a metal, it went from 0.8 to 1.9 N/m with the mesh and the thickness.", "The cut breaks 38.0 W–W (2.92 to 2.93 Å) and 12.7 W–C (2.10 Å) bonds per nm², for the two new faces together.", "The slab's two sides differ, so its energy and stress are their means, and any pair of numbers is in the order of the terminations.", "The slab is bare and stoichiometric. A learned potential (PET-OMat) chose its cut and starting positions, from which r²SCAN relaxed it, with its middle held. A reconstruction may have been missed, and no other thickness was tried.", "The values leave out spin–orbit coupling."], "caution": "The crystal's structure or ground state is in some doubt; see the notes after the results.", "structure": {"cell": {"a": 5.226, "c": 4.744}, "sites": [["W", "6k", 0.3321, 0, 0.2476], ["C", "1a", 0, 0, 0], ["C", "2d", "1/3", "2/3", 0.5]], "relaxed_in": "r²SCAN", "starting_structure": "a calculated one from the Open Quantum Materials Database", "slab": {"atoms": 27, "thickness_A": 14.2, "surface_cell": {"a": 5.23, "b": 5.23, "gamma": 120.0}}}, "values": {"mean_surface_energy_J_per_m2": 3.13, "work_function_eV": [5.79, 4.99], "mean_tensile_surface_stress_averaged_over_directions_N_per_m": 2.1, "outer_atoms_move_out_from_slab_middle_A": [{"C": -0.16}, {"W": -0.11}]}, "measured": ["Measured on W2C (phase not stated): work function 4.58 eV (thermionic emission).", "Measured on W2C (phase not stated): work function 4.58 eV (Richardson value, A = 190 A/cm2K2, thermionic emission).", "Measured on W2C (phase not stated): work function 4.58 eV (Richardson constant 190 A/cm2K2)."], "ground_state": {"method": "r²SCAN", "program": "dft", "energy_above_hull_meV_per_atom": 127, "magnetic_order": "none"}, "notes_on_the_results": {"notes": ["Another cut of this face gives 3.05 J/m².", "The remaining notes are on the crystal's structure and ground state.", "Another structure of this formula, one from the Materials Project in space group Pbcn, lies 16 meV per atom below the crystal."]}, "run_times": {"this_property": ["The learned potential PET-OMat, first guess at the structure, which DFT may not use (9 atoms): 7 s on 4 vCPUs (Intel Xeon).", "The learned potential PET-OMat, screening and relaxations of candidate slabs, 3 runs (at most 112 atoms): from 59 s (1 face) to 4.2 min (12 faces) on 16 vCPUs (AMD EPYC), summing to 6.5 min.", "r²SCAN relaxation in a fixed cell, 6 runs (cell with vacuum): from 18 s (27 atoms, 49 k-points, 6 steps) to 2.1 min (90 atoms, 18 k-points, 7 steps) on 16 vCPUs (AMD EPYC), summing to 5.6 min.", "r²SCAN single point, 12 runs: from 9 s (9 atoms, 1,694 k-points) to 3.3 min (18 atoms, 928 k-points) on 16 vCPUs, summing to 12 min.", "Together these used 6.3 vCPU-hours.", "These runs were for 6 cuts of its faces together."]}}